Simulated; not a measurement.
{"case": "Cl as an interstitial at the interface of Al₀.₂₅Ga₀.₇₅As on GaAs(001)", "method": "The results below are calculated by density functional theory, and not measured. Each follows the name of its functional. The learned potential PET-MAD relaxed 128 starting structures. From its lowest, the roomiest holes, forms found in other regions and displacements of the best, r²SCAN in our DFT code (PAW, 500 eV, Gaussian smearing of 0.1 eV) relaxed 41 to 0.02 eV/Å on a shifted 3×3 k-mesh, and gave the listed sites' values on 7×7. The cell keeps the clean superlattice's size. HSE06, also in our DFT code, ran on the whole cell at r²SCAN's structures. Its value is its difference from r²SCAN on 2×2, added to r²SCAN's. Taking that on 2×2 with another shift instead moves the energies and shifts that are given by up to 0.01 eV. Band edges are the bulk crystal's in the same functional, placed in the cell by the potential at its atoms. A site has spin only where a moment is given, but HSE06 also allows it on the others that have no wide gap. Nothing has spin–orbit coupling.", "check_against_measurements": "Eight partition energies, of B, P and As between Si or Ge and SiGe and of Be and Zn at junctions on GaAs and InP, were compared with values worked out from measured concentrations, after scaling to the measured alloy where that differed. r²SCAN had the preferred side right in all eight and missed them by 0.05 eV (root mean square), and HSE06 by 0.07 eV, against 0.12 eV for guessing no preference. Arsenic was tested only against Ge, and the values on Si are means over two ordered alloys, of which that with 25% Ge gave P no preference. No measurement tested the segregation energies to the interface itself, the shifts, the offsets, any interstitial, any other dopant or host, or any other sort of junction.", "numerical_checks": "In 13 cases at such junctions, r²SCAN single points in VASP came within 0.02 eV of our DFT code's for one segregation energy each and any shift, and a finer k-mesh moved those by up to 0.02 eV. A longer search found no lower site for that energy. In eight more, with Li, Na, Cu, Br, Tl, Pb, Sc and Cd, r²SCAN in VASP came within 0.03 eV.", "limits": "This is one ordered interface at 0 K, with one dopant atom in each cell. It has no steps, dislocations, vacancies, clusters or second phases, which can dominate a real sample, and nothing tests whether so much of the dopant would dissolve.", "interface": "Calculated figures here are r²SCAN's, unless another method is named. The cell is a coherent (001) superlattice of 28 Å of GaAs and 28 Å of Al₀.₂₅Ga₀.₇₅As, in the zinc-blende structure, at r²SCAN's lattice constant of GaAs (a = 5.667 Å). The Al₀.₂₅Ga₀.₇₅As has under 0.1% of strain. The Al₀.₂₅Ga₀.₇₅As is an ordered stand-in for the random alloy, in which every As has one Al and three Ga neighbours. Its cation planes are alternately half Al and pure Ga, and the boundary is taken at the plane of Ga before the first with Al. The atoms and the period were relaxed in r²SCAN from the ideal lattice's sites. No intermixed or stepped interface was tried, and there are no dislocations.", "definitions": "The segregation energy is that of the cell with Cl on the lowest site found at the interface, less that with it on the lowest found in one side's interior, both as an interstitial. It is negative where the dopant prefers the interface, which reaches from about 3.5 Å under the boundary to 3.5 Å over it. The boundary is the height at which GaAs, below, meets Al₀.₂₅Ga₀.₇₅As. The energies in sites count from that lowest site at the interface. Every cell is neutral and has one dopant, so in an interior too the dopants form a sheet. Its carriers can pass to the other side, 1 to 2 nm away, so that reference isn't a bulk crystal's at a set Fermi level. The shift is the rise that the dopant gives to the bands of Al₀.₂₅Ga₀.₇₅As against those of GaAs, from the electrostatic potential at each side's deep atoms, followed along its slope to the boundary. Only one of the cell's two interfaces is doped. An offset is the edge of Al₀.₂₅Ga₀.₇₅As less that of GaAs. It wasn't tried in place of As, Ga or Al, where it may lie lower.", "warnings": ["There is no value at a lower density, so how far the results are from a lone dopant's is untested.", "Some of these results are doubtful; see the notes after them."], "dopant_density_in_1e14_per_cm2": 1.56, "segregation_energy_eV": {"from the interior of GaAs": {"r2SCAN": null, "HSE06": null}, "from the interior of Al₀.₂₅Ga₀.₇₅As": {"r2SCAN": -0.04, "HSE06": -0.04}}, "band_offset_shift_eV": {"r2SCAN": 0.04, "HSE06": 0.04}, "lowest_site_at_the_interface": {"relaxed_in": "r2SCAN", "place": "the interface", "sort": "as an interstitial", "height_over_the_boundary_A": 3.0, "neighbours": "1 Al at 2.12 Å", "largest_move_of_another_atom_A": 1.0, "moment_muB": {"r2SCAN": 1.0}}, "partition_energy_eV": {"inside Al₀.₂₅Ga₀.₇₅As less inside GaAs": {"r2SCAN": null, "HSE06": null}}, "band_offsets_eV": {"r2SCAN": {"clean": {"valence": -0.13, "conduction": 0.21}, "doped": {"valence": -0.09, "conduction": 0.25}}, "HSE06": {"clean": {"valence": -0.13, "conduction": 0.19}, "doped": {"valence": -0.09, "conduction": 0.23}}}, "sites": [{"relaxed_in": "r2SCAN", "place": "the interior of GaAs", "sort": "as an interstitial", "height_over_the_boundary_A": -14.0, "neighbours": "1 Ga at 2.20 Å", "largest_move_of_another_atom_A": 1.0, "moment_muB": {"r2SCAN": 1.0}, "counts_as_the_interface": false, "energy_eV": {"r2SCAN": 0.25, "HSE06": 0.26}}, {"relaxed_in": "r2SCAN", "place": "the interface", "sort": "as an interstitial", "height_over_the_boundary_A": -2.7, "neighbours": "1 Ga at 2.20 Å", "largest_move_of_another_atom_A": 1.0, "moment_muB": {"r2SCAN": 1.0}, "counts_as_the_interface": true, "energy_eV": {"r2SCAN": 0.25}, "band_offset_shift_eV": {"r2SCAN": -0.03}}, {"relaxed_in": "r2SCAN", "place": "the interface", "sort": "as an interstitial", "height_over_the_boundary_A": 0.1, "neighbours": "1 Ga at 2.20 Å", "largest_move_of_another_atom_A": 1.0, "moment_muB": {"r2SCAN": 1.0}, "counts_as_the_interface": true, "energy_eV": {"r2SCAN": 0.24}, "band_offset_shift_eV": {"r2SCAN": -0.02}}, {"relaxed_in": "r2SCAN", "place": "the interface", "sort": "as an interstitial", "height_over_the_boundary_A": 3.0, "neighbours": "1 Al at 2.12 Å", "largest_move_of_another_atom_A": 1.0, "moment_muB": {"r2SCAN": 1.0}, "counts_as_the_interface": true, "energy_eV": {"r2SCAN": 0.0, "HSE06": 0.0}, "band_offset_shift_eV": {"r2SCAN": 0.04, "HSE06": 0.04}}, {"relaxed_in": "r2SCAN", "place": "the interface", "sort": "as an interstitial", "height_over_the_boundary_A": 3.0, "neighbours": "1 Ga at 2.25 Å and 1 Al at 2.43 Å", "largest_move_of_another_atom_A": 1.1, "moment_muB": {"r2SCAN": 1.0}, "counts_as_the_interface": true, "energy_eV": {"r2SCAN": 0.06, "HSE06": 0.07}, "band_offset_shift_eV": {"r2SCAN": -0.01, "HSE06": -0.01}}, {"relaxed_in": "r2SCAN", "place": "the interior of Al₀.₂₅Ga₀.₇₅As", "sort": "as an interstitial", "height_over_the_boundary_A": 14.3, "neighbours": "1 Ga at 2.25 Å and 1 Al at 2.43 Å", "largest_move_of_another_atom_A": 1.1, "moment_muB": {"r2SCAN": 1.0}, "counts_as_the_interface": false, "energy_eV": {"r2SCAN": 0.05}}, {"relaxed_in": "r2SCAN", "place": "the interior of Al₀.₂₅Ga₀.₇₅As", "sort": "as an interstitial", "height_over_the_boundary_A": 14.3, "neighbours": "1 Al at 2.12 Å", "largest_move_of_another_atom_A": 1.0, "moment_muB": {"r2SCAN": 1.0}, "counts_as_the_interface": false, "energy_eV": {"r2SCAN": 0.04, "HSE06": 0.04}}], "change_in_an_electrons_potential_energy": {"about": "In r²SCAN, with the dopant on that lowest site: the median over the other atoms in slices of 4 Å, against the deep atoms of GaAs.", "height_over_the_boundary_A": [-26, -22, -18, -14, -10, -6, -1, 2, 6, 10, 14, 18, 22, 26, 28], "eV": [0.01, 0.0, 0.0, 0.0, 0.0, 0.0, -0.01, -0.08, 0.03, 0.02, 0.02, 0.02, 0.01, 0.01, 0.01]}, "why_null": ["For r²SCAN's segregation energy from GaAs, HSE06's segregation energy from GaAs, r²SCAN's partition energy and HSE06's partition energy: the low forms of this sort in the interior of GaAs all bond across the cell, and the site that is left lies so far above them that it may not be a lone dopant's lowest."], "structures": {"about": "Cartesian positions in Å, both relaxed in r²SCAN. The doped one has the lowest site at the interface, and began from PET-MAD's relaxed structure. Atoms count from 1.", "cell": [[8.0147, 0.0, 0.0], [0.0, 8.0147, 0.0], [0.0, 0.0, 56.6979]], "boundary_z": 27.62, "clean": ["As 4.007 2.005 0.701", "As -0.001 6.013 0.701", "As 4.007 6.010 0.701", "As -0.001 2.002 0.701", "Ga -0.001 0.000 2.118", "Ga 4.007 4.007 2.118", "Ga 4.007 0.000 2.116", "Ga 0.000 4.007 2.116", "As 2.004 0.000 3.534", "As 6.011 4.007 3.534", "As 6.010 0.000 3.534", "As 2.003 4.007 3.534", "Ga 2.004 2.003 4.951", "Ga 6.011 6.011 4.951", "Ga 2.004 6.011 4.951", "Ga 6.011 2.004 4.951", "As 4.008 2.003 6.367", "As 0.000 6.011 6.368", "As 4.007 6.010 6.368", "As 0.000 2.003 6.367", "Ga 0.000 0.000 7.784", "Ga 4.007 4.007 7.784", "Ga 4.007 0.000 7.784", "Ga 0.000 4.007 7.784", "As 2.004 0.000 9.201", "As 6.011 4.007 9.201", "As 6.011 0.000 9.201", "As 2.004 4.007 9.201", "Ga 2.004 2.003 10.618", "Ga 6.011 6.011 10.618", "Ga 2.003 6.011 10.618", "Ga 6.011 2.004 10.618", "As 4.007 2.004 12.035", "As 0.000 6.011 12.035", "As 4.007 6.011 12.035", "As 0.000 2.004 12.034", "Ga -0.001 0.000 13.451", "Ga 4.007 4.008 13.451", "Ga 4.007 0.000 13.452", "Ga -0.001 4.007 13.451", "As 2.003 0.001 14.868", "As 6.010 4.008 14.868", "As 6.010 0.001 14.868", "As 2.003 4.008 14.868", "Ga 2.003 2.004 16.284", "Ga 6.010 6.012 16.285", "Ga 2.003 6.012 16.285", "Ga 6.010 2.005 16.284", "As 4.006 2.004 17.701", "As -0.001 6.012 17.701", "As 4.006 6.012 17.701", "As -0.001 2.005 17.701", "Ga -0.001 0.001 19.118", "Ga 4.006 4.008 19.118", "Ga 4.006 0.001 19.119", "Ga -0.001 4.008 19.118", "As 2.002 0.001 20.535", "As 6.009 4.008 20.535", "As 6.009 0.001 20.535", "As 2.002 4.008 20.535", "Ga 2.002 2.004 21.952", "Ga 6.009 6.011 21.952", "Ga 2.002 6.012 21.952", "Ga 6.010 2.004 21.952", "As 4.006 2.004 23.368", "As -0.002 6.011 23.368", "As 4.005 6.012 23.368", "As -0.002 2.005 23.368", "Ga -0.001 0.001 24.784", "Ga 4.006 4.008 24.784", "Ga 4.006 0.000 24.786", "Ga -0.001 4.008 24.786", "As 2.001 0.000 26.201", "As 6.008 4.007 26.201", "As 6.011 0.000 26.201", "As 2.004 4.007 26.201", "Ga 2.003 2.003 27.618", "Ga 6.010 6.011 27.618", "Ga 2.003 6.011 27.618", "Ga 6.010 2.003 27.618", "As 4.007 2.003 29.037", "As 0.000 6.011 29.037", "As 4.007 6.011 29.037", "As -0.001 2.003 29.037", "Al 0.000 0.000 30.454", "Al 4.008 4.007 30.453", "Ga 4.007 0.000 30.456", "Ga -0.001 4.007 30.456", "As 2.001 -0.001 31.872", "As 6.009 4.006 31.872", "As 6.013 -0.001 31.872", "As 2.006 4.006 31.872", "Ga 2.004 2.003 33.291", "Ga 6.011 6.010 33.291", "Ga 2.004 6.010 33.291", "Ga 6.011 2.003 33.291", "As 4.008 2.004 34.710", "As 0.000 6.012 34.710", "As 4.008 6.009 34.710", "As 0.000 2.002 34.710", "Al 0.000 0.000 36.127", "Al 4.007 4.007 36.127", "Ga 4.007 0.000 36.127", "Ga 0.000 4.007 36.127", "As 2.003 0.000 37.544", "As 6.010 4.007 37.545", "As 6.013 0.000 37.544", "As 2.006 4.007 37.544", "Ga 2.004 2.004 38.964", "Ga 6.011 6.011 38.964", "Ga 2.004 6.011 38.964", "Ga 6.011 2.003 38.964", "As 4.008 2.005 40.383", "As 0.000 6.013 40.383", "As 4.008 6.010 40.383", "As 0.000 2.002 40.383", "Al 0.000 0.000 41.800", "Al 4.007 4.008 41.800", "Ga 4.007 0.000 41.800", "Ga -0.001 4.007 41.800", "As 2.002 0.001 43.217", "As 6.009 4.008 43.217", "As 6.012 0.001 43.217", "As 2.005 4.008 43.217", "Ga 2.003 2.004 44.636", "Ga 6.010 6.011 44.637", "Ga 2.003 6.012 44.636", "Ga 6.010 2.004 44.636", "As 4.006 2.006 46.056", "As -0.001 6.013 46.056", "As 4.006 6.010 46.055", "As -0.001 2.003 46.055", "Al -0.001 0.000 47.473", "Al 4.006 4.008 47.473", "Ga 4.006 0.001 47.472", "Ga -0.001 4.008 47.472", "As 2.001 0.001 48.890", "As 6.008 4.008 48.890", "As 6.011 0.001 48.890", "As 2.003 4.008 48.890", "Ga 2.002 2.005 50.309", "Ga 6.010 6.012 50.309", "Ga 2.002 6.012 50.309", "Ga 6.010 2.004 50.309", "As 4.006 2.007 51.728", "As -0.001 6.014 51.728", "As 4.006 6.010 51.728", "As -0.001 2.002 51.728", "Al -0.001 0.001 53.147", "Al 4.006 4.008 53.147", "Ga 4.006 0.001 53.144", "Ga -0.001 4.008 53.144", "As 2.003 0.000 54.563", "As 6.010 4.008 54.563", "As 6.010 0.001 54.563", "As 2.003 4.007 54.563", "Ga 2.003 2.004 55.982", "Ga 6.010 6.011 55.982", "Ga 2.003 6.011 55.982", "Ga 6.011 2.004 55.982"], "doped": ["As 4.005 1.940 0.754", "As -0.002 5.947 0.754", "As 4.005 5.944 0.754", "As -0.002 1.937 0.754", "Ga -0.002 -0.061 2.165", "Ga 4.005 3.946 2.165", "Ga 4.005 -0.061 2.163", "Ga -0.002 3.946 2.163", "As 2.002 -0.048 3.575", "As 6.009 3.959 3.575", "As 6.008 -0.048 3.575", "As 2.001 3.959 3.575", "Ga 2.002 1.959 4.985", "Ga 6.009 5.966 4.985", "Ga 2.002 5.966 4.985", "Ga 6.009 1.959 4.985", "As 4.005 1.972 6.396", "As -0.002 5.979 6.395", "As 4.005 5.979 6.396", "As -0.002 1.972 6.395", "Ga -0.002 -0.027 7.805", "Ga 4.005 3.979 7.806", "Ga 4.005 -0.028 7.806", "Ga -0.002 3.979 7.805", "As 2.001 -0.015 9.216", "As 6.010 3.992 9.217", "As 6.010 -0.015 9.216", "As 2.001 3.992 9.217", "Ga 2.001 1.992 10.627", "Ga 6.010 6.000 10.626", "Ga 2.001 6.000 10.626", "Ga 6.010 1.992 10.627", "As 4.006 2.005 12.037", "As -0.002 6.013 12.038", "As 4.006 6.014 12.034", "As -0.002 2.004 12.039", "Ga -0.002 0.004 13.450", "Ga 4.006 4.014 13.443", "Ga 4.006 0.004 13.447", "Ga -0.002 4.013 13.448", "As 2.004 0.016 14.860", "As 6.007 4.027 14.856", "As 6.008 0.016 14.860", "As 2.005 4.027 14.856", "Ga 2.007 2.027 16.265", "Ga 6.008 6.031 16.271", "Ga 2.004 6.031 16.271", "Ga 6.005 2.027 16.265", "As 4.006 2.037 17.683", "As -0.001 6.044 17.678", "As 4.006 6.041 17.687", "As -0.001 2.044 17.665", "Ga -0.001 0.048 19.071", "Ga 4.006 4.041 19.101", "Ga 4.006 0.036 19.095", "Ga -0.001 4.041 19.088", "As 1.990 0.057 20.491", "As 6.017 4.050 20.507", "As 6.022 0.057 20.491", "As 1.995 4.050 20.507", "Ga 1.996 2.049 21.924", "Ga 6.033 6.072 21.896", "Ga 1.979 6.072 21.896", "Ga 6.016 2.049 21.924", "As 4.006 2.080 23.324", "As -0.001 6.056 23.347", "As 4.006 6.126 23.255", "As -0.001 2.049 23.353", "Ga -0.001 0.045 24.769", "Ga 4.006 4.150 24.650", "Ga 4.006 0.067 24.726", "Ga -0.002 4.053 24.777", "As 2.023 0.034 26.169", "As 5.946 4.082 26.120", "As 5.989 0.034 26.169", "As 2.066 4.081 26.120", "Ga 2.109 2.049 27.546", "Ga 5.974 6.050 27.600", "Ga 2.036 6.050 27.600", "Ga 5.902 2.050 27.546", "As 4.005 1.909 29.131", "As -0.002 6.279 28.977", "As 4.005 5.920 29.059", "As -0.002 2.884 28.377", "Al -0.003 -0.507 31.013", "Al 4.005 3.931 30.531", "Ga 4.004 -0.166 30.545", "Ga -0.003 4.285 30.442", "As 2.132 -0.313 32.145", "As 6.016 3.896 31.938", "As 5.877 -0.313 32.145", "As 1.994 3.896 31.937", "Ga 1.993 1.835 33.362", "Ga 5.920 5.735 33.542", "Ga 2.089 5.734 33.541", "Ga 6.016 1.834 33.361", "As 4.005 1.852 34.803", "As -0.003 5.812 34.850", "As 4.005 5.761 35.015", "As -0.003 1.831 34.799", "Al -0.003 -0.173 36.231", "Al 4.005 3.752 36.350", "Ga 4.005 -0.144 36.260", "Ga -0.003 3.811 36.260", "As 1.991 -0.161 37.665", "As 6.029 3.806 37.707", "As 6.018 -0.161 37.666", "As 1.980 3.806 37.707", "Ga 1.985 1.815 39.118", "Ga 6.011 5.843 39.080", "Ga 1.999 5.843 39.080", "Ga 6.024 1.815 39.118", "As 4.005 1.836 40.512", "As -0.003 5.855 40.502", "As 4.005 5.850 40.495", "As -0.003 1.827 40.541", "Al -0.003 -0.173 41.937", "Al 4.005 3.850 41.912", "Ga 4.005 -0.165 41.921", "Ga -0.003 3.855 41.921", "As 2.004 -0.153 43.338", "As 6.004 3.863 43.329", "As 6.006 -0.153 43.338", "As 2.005 3.863 43.329", "Ga 2.002 1.861 44.742", "Ga 6.005 5.864 44.751", "Ga 2.004 5.864 44.751", "Ga 6.008 1.861 44.742", "As 4.005 1.875 46.158", "As -0.003 5.879 46.160", "As 4.005 5.875 46.166", "As -0.003 1.871 46.156", "Al -0.003 -0.128 47.568", "Al 4.005 3.877 47.573", "Ga 4.005 -0.127 47.570", "Ga -0.003 3.878 47.570", "As 1.999 -0.114 48.980", "As 6.008 3.891 48.982", "As 6.010 -0.114 48.980", "As 2.002 3.891 48.982", "Ga 2.001 1.892 50.395", "Ga 6.009 5.900 50.393", "Ga 2.001 5.900 50.393", "Ga 6.009 1.892 50.395", "As 4.005 1.907 51.807", "As -0.003 5.915 51.807", "As 4.005 5.910 51.806", "As -0.003 1.902 51.809", "Al -0.003 -0.096 53.220", "Al 4.005 3.912 53.219", "Ga 4.005 -0.095 53.216", "Ga -0.002 3.913 53.216", "As 2.001 -0.082 54.629", "As 6.009 3.926 54.629", "As 6.008 -0.082 54.629", "As 2.001 3.926 54.629", "Ga 2.001 1.926 56.042", "Ga 6.009 5.933 56.042", "Ga 2.001 5.933 56.042", "Ga 6.009 1.926 56.042", "Cl -0.003 1.582 30.679"]}, "notes_on_the_results": {"warnings": ["A form of the main sites' sort that r²SCAN puts up to 0.6 eV lower was set aside, in which an atom beside Cl bonds to one beside its copy in the next cell. Where such forms were tried in a wider cell of bulk-like Si, they didn't survive."]}, "run_times": ["r²SCAN relaxation in our DFT code, 43 runs (160 to 161 atoms): 256 to 1,419 s each on 16 vCPUs (AMD EPYC, Intel Xeon).", "search of the dopant's sites with the learned potential PET-MAD (160 atoms): 279 s on 16 vCPUs (AMD EPYC).", "r²SCAN relaxation in our DFT code, 12 runs (161 atoms): 467 to 2,403 s each on 32 vCPUs (AMD EPYC).", "r²SCAN single point in our DFT code, 7 runs (161 atoms): 506 to 881 s each on 60 vCPUs (AMD EPYC, Intel Xeon).", "r²SCAN single point in our DFT code, 7 runs (160 to 161 atoms): 214 to 409 s each on 32 vCPUs (AMD EPYC).", "HSE06 single point in our DFT code, 2 runs (160 atoms): 171 to 220 s each on 32 vCPUs (AMD EPYC).", "HSE06 single point in our DFT code, 8 runs (161 atoms): 191 to 351 s each on 60 vCPUs (AMD EPYC, Intel Xeon).", "r²SCAN single point in our DFT code, 10 runs (160 to 161 atoms): 90 to 252 s each on 16 vCPUs (AMD EPYC, Intel Xeon).", "r²SCAN band edges of a bulk crystal in our DFT code, 4 runs (2 to 8 atoms): 2 to 15 s each on 16 vCPUs (AMD EPYC).", "HSE06 band edges of a bulk crystal in our DFT code, 2 runs (2 to 8 atoms): 8 to 34 s each on 16 vCPUs (AMD EPYC)."]}